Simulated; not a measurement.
{"formula": "Ca5VO6", "space_group": "C2/m", "property": "surface energy and band edges", "of": {"face": "(1 3 1)", "termination": "Ca5VO6, with Ca5VO6 at 2.35 Å beneath it as cut"}, "method": {"name": "r²SCAN+U (U = 1 eV on V) on a slab, with HSE06 for the band edges that are marked so", "program": "dft", "known_error": "Magnets with a gap are untested, and on ten faces of other crystals ionisation energies were on average 0.8 eV too low in r²SCAN and 0.4 eV off in HSE06, and up to 1.7 and 1.1 too low. No slab in those tests had a U."}, "notes": ["The slab was started in the crystal's magnetic order, and no other was tried at the face.", "The band edges are the crystal's own, and leave out the face's states in the gap.", "The moments are sizes, for each element's outermost atoms, however deep those lie. Each is within a sphere whose radius is about 0.4 of its atom's shortest bond, so a change in that bond at the face changes the value by that alone.", "The cut breaks 15.0 Ca–O (2.34 to 2.44 Å) and 3.0 V–O (2.29 Å) bonds per nm², for the two new faces together.", "With a U, the d or f electrons at a face may have several states, and no other was sought.", "The slab is bare and stoichiometric. A learned potential (PET-OMat) chose its cut and starting positions, from which r²SCAN+U relaxed it, with its middle held. A reconstruction may have been missed.", "The remaining notes are on the crystal's structure and ground state.", "In our tests on oxides, the gap in r²SCAN with a U missed measured ones by 0.5 eV on average, and was about as often too wide as too narrow.", "r²SCAN+U can choose the wrong magnetic order, or give one to a crystal that really has none."], "caution": "Some of these results are doubtful; see the notes after them.", "structure": {"cell": {"a": 5.77, "b": 9.994, "c": 5.762, "beta": 109.48}, "sites": [["Ca", "2a", 0, 0, 0], ["Ca", "4g", 0, 0.3354, 0], ["Ca", "4h", 0, 0.167, 0.5], ["V", "2d", 0, 0.5, 0.5], ["O", "4i", 0.2591, 0, 0.7425], ["O", "8j", 0.2426, 0.339, 0.7448]], "relaxed_in": "r²SCAN+U (U = 1 eV on V)", "starting_structure": "a calculated one from the Alexandria database", "slab": {"atoms": 192, "thickness_A": 18.8, "surface_cell": {"a": 7.44, "b": 17.94, "gamma": 85.2}}}, "values": {"surface_energy_J_per_m2": 0.84, "ionisation_energy_eV": 2.25, "electron_affinity_eV": -0.13, "ionisation_energy_hse06_eV": 2.64, "electron_affinity_hse06_eV": -0.58, "gap_at_face_eV": 1.44, "empty_surface_states_below_conduction_bottom_eV": 0.94, "tensile_surface_stress_averaged_over_directions_N_per_m": 2.1, "outer_atoms_move_out_from_slab_middle_A": {"O": -0.05, "Ca": 0.0, "V": -0.2}, "moment_within_spheres_of_topmost_atoms_μB": {"V": 2.22}, "their_moment_within_spheres_in_the_crystal_μB": {"V": 2.3}}, "ground_state": {"method": "r²SCAN+U", "program": "dft", "energy_above_hull_meV_per_atom": 28, "magnetic_order": "antiferromagnetic"}, "notes_on_the_results": {"notes": ["Those differ slightly, which adds to the error of any difference between the runs, and can by itself fail a check.", "The lowest of the face's empty states lies only 0.80 eV under the vacuum level, and so may reach well outside the face.", "The remaining notes are on the crystal's structure and ground state.", "The lowest calculated mixture of competing phases rests on the fitted energy of V, with which that metal's compounds are usually off by 0.1 eV for each of its atoms, and seldom by over 0.3. Alloys and other metal-rich compounds of V are left out in r²SCAN+U, and one of them might lower the mixture."]}, "run_times": {"this_property": ["The learned potential PET-OMat, first guess at the structure, which DFT may not use (24 atoms): 9 s on 4 vCPUs (AMD EPYC).", "The learned potential PET-OMat, screening and relaxations of candidate slabs, 5 runs: from 16 s (at most 96 atoms) to 5.4 min (at most 96 atoms, 11 faces) on 16 vCPUs (AMD EPYC), summing to 10 min.", "r²SCAN+U relaxation in a fixed cell, 6 runs (spin-polarised, cell with vacuum): from 77 s (120 atoms, 3 k-points, 4 steps) to 5.3 min (192 atoms, 4 k-points, 4 steps) on 16 vCPUs (AMD EPYC), summing to 15 min.", "r²SCAN+U single point, 9 runs (spin-polarised): from 17 s (24 atoms, 66 k-points) to 5.3 min (192 atoms, 6 k-points, cell with vacuum) on 16 vCPUs (AMD EPYC), summing to 14 min.", "r²SCAN+U single point with band energies, 2 runs (192 atoms, 6 k-points, spin-polarised, cell with vacuum): 11 min (bands at 12 k-points) and 11 min (bands at 17 k-points) on 16 vCPUs (AMD EPYC).", "r²SCAN+U single point with band energies (24 atoms, 30 k-points, bands at 1 k-point, spin-polarised): 27 s on 4 vCPUs (AMD EPYC).", "HSE06 single point with band energies (24 atoms, 30 k-points, bands at 4 k-points, spin-polarised): 51 s on 16 vCPUs (AMD EPYC).", "HSE06 single point, 3 runs (spin-polarised, cell with vacuum): from 6.1 min (72 atoms, 6 k-points) to 6.6 min (120 atoms, 2 k-points) on 16 vCPUs (AMD EPYC), summing to 19 min.", "r²SCAN+U single point, 2 runs (72 atoms, spin-polarised, cell with vacuum): 1.7 min (6 k-points) and 3.9 min (15 k-points) on 16 vCPUs (AMD EPYC).", "r²SCAN+U single point (120 atoms, 15 k-points, spin-polarised, cell with vacuum): 6.5 min on 32 vCPUs (AMD EPYC).", "r²SCAN+U single point with band energies (120 atoms, 15 k-points, bands at 22 k-points, spin-polarised, cell with vacuum): 6.4 min on 32 vCPUs (AMD EPYC).", "Together these used 30 vCPU-hours.", "These runs were for 3 cuts of its faces together."]}}